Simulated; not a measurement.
{"title": "C₂H₅* → C₂H₅(g), at a surface Ga atom on otherwise H-covered GaN(0001)", "sort": "desorption of a radical", "process": "epitaxy on GaN from the vapour, or its doping, pretreatment or contamination", "equation": "C₂H₅* → C₂H₅(g)", "surface": "H-covered GaN(0001): the face that ends in Ga. Three top atoms in four bear H, except at the reacting site. The site is two neighbouring top atoms (Ga and Ga), of which the first bears C₂H₅ and the second H. The step takes place at the first of those two atoms. In the equation, * marks a group on the surface.", "series": [{"series": "desorption of a radical, as the reaction changes (crystal: GaN; face: (0001); cover of the other sites: H; other atom's group: H; at a surface Ga atom, with one top atom in four uncovered)", "what_changes": "the reaction", "here": "C₂H₅* → C₂H₅(g)"}, {"series": "desorption of a radical, as the crystal changes (reaction: C₂H₅* → C₂H₅(g); face: (0001); cover of the other sites: H; other atom's group: H)", "what_changes": "the crystal", "here": "GaN, at a surface Ga atom, with one top atom in four uncovered"}, {"series": "desorption of a radical, as the face changes (reaction: C₂H₅* → C₂H₅(g); crystal: GaN; cover of the other sites: H; other atom's group: H)", "what_changes": "the face", "here": "(0001), at a surface Ga atom, with one top atom in four uncovered"}], "method": {"slab": "The slab has 8 atomic layers, and was built at the bulk's r²SCAN+rVV10 lattice constants. Its lowest two layers are held, as is the underside's ending of H on three dangling bonds in four and BF₃ on the fourth. The top's reconstruction and cover were chosen, and weren't tested against others. For this record DFT relaxed all but the 45 held atoms of the slab's 132 (Ga₄₈B₃C₂H₂₂N₄₈F₉), in a periodic cell of 11.01 by 11.01 Å at 120° (1.05 nm²) that is 27.5 Å high.", "dft": "Plane-wave PAW DFT in our DFT code, with a cutoff of 570 eV (around which the plane waves fade out), a 2×2 mesh of k-points shifted from Γ by 0.5 and 0.5 of a step, Gaussian smearing of 0.02 eV and a dipole correction. Each gas is one molecule in a box, at the same cutoff. Structures were converged on r²SCAN+rVV10's own forces, to 0.03 eV/Å unless a doubt says otherwise, by our optimiser, in which a learned potential only chooses the next point. Each energy is then a single point with a search for lower electronic states, magnetic ones included. The values in HSE06-D3(BJ), rev-vdW-DF2, RPBE and ωB97M-V are such single points on r²SCAN+rVV10's structures, and not those methods' own minima or saddles. RPBE has no dispersion term, so can put a state that dispersion binds, as it does a large adsorbed molecule, far too high.", "search": "Where a state's sites or forms were searched, that was done with the potential PET-MAD (PET-MAD-S 1.6, learned from r²SCAN without spin), with D3(BJ) added. DFT relaxed the lowest few, and its lowest is given, passing over any that were seen to have split or swapped atoms. A lower form may exist.", "warnings": "The optimiser's points go through the program's interface for dynamics, which can warn of a trajectory's energy whenever the search jumps to an unrelated structure. A real change of electronic state at a given structure shows against its single point, and is then listed as a doubt."}, "known_errors": ["Too few measurements were found to check this sort of step. Against the measured barrier to methyl's desorption from GaAs(001), whose face and coverage needn't be ours, r²SCAN+rVV10 was 0.37 eV too low (19% of its size). On the same structures the error was 0.26 eV (13%) in HSE06-D3(BJ), 0.36 eV (18%) in rev-vdW-DF2, 0.74 eV (38%) in RPBE.", "On our structures, mostly of non-metals, VASP's single points repeated 133 of r²SCAN+rVV10's barriers to 0.008 eV on average (1% of their mean size), and 159 reaction energies to 0.012 eV (1%). A finer k-mesh moved such values by under 0.01 eV on average (under 1%), and by 0.17 eV at most.", "Energies are electronic ones, extrapolated to no smearing, with no zero-point, thermal or entropy terms and no spin–orbit coupling. They hold for this slab and coverage, and the slab's size wasn't varied for this case."], "values": [{"quantity": "desorption energy", "definition": "The energy that it takes to break the Ga–C bond and carry the radical to the gas, with the surface relaxed before and after. No path between the two was calculated.", "eV": {"r²SCAN+rVV10": 3.18, "HSE06-D3(BJ)": 3.4, "rev-vdW-DF2": 3.18, "RPBE": 2.39, "ωB97M-V": 3.56}, "agreement": "The slab's 4 methods with dispersion agree on the sign, and span 0.38 eV, or 12% of r²SCAN+rVV10's value. RPBE, without dispersion, has the same sign as r²SCAN+rVV10."}], "states": {"about": "All of these are r²SCAN+rVV10's, unless a key names another method. An atom's number is its place in the cell, and a bonded neighbour is any atom within about 1.3 times the sum of the covalent radii, which at a saddle can be a mere contact. Atoms' moments are Hirshfeld's. A slab's gap and edges are those of the whole thin slab at its k-points, surface states and underside included, so they aren't the material's own. Those points omit Γ, so they can overstate even the slab's gap, and serve only to compare states. Where a molecule has no bound empty level, its LUMO is a state of its box. The dipole is the whole cell's, and is positive where its positive end is on top.", "each": [{"state": "the surface before", "formula": "Ga₄₈B₃C₂H₂₂N₄₈F₉", "forms_relaxed_by_dft": 2, "bonded_neighbours_Å": {"Ga6": "N17 1.98, N16 1.99, N20 2.00, C126 1.98", "C126": "H131 1.09, H132 1.09, C127 1.53, Ga6 1.98"}, "bader_charges_e": {"Ga6": 1.53, "C126": -0.36}, "gap_eV": {"r²SCAN+rVV10": 3.23, "HSE06-D3(BJ)": 4.11}, "band_edges_from_the_vacuum_eV": {"r²SCAN+rVV10": {"highest_filled": -6.77, "lowest_empty": -3.55}, "HSE06-D3(BJ)": {"highest_filled": -7.3, "lowest_empty": -3.19}}, "dipole_e_Å": 0.84, "positions_Å": "Ga6 3.65 3.13 16.55; N16 4.62 1.60 15.74; N17 1.84 3.18 15.77; N20 4.59 4.73 15.80; C126 3.66 2.74 18.49; C127 3.66 1.24 18.80; H131 4.54 3.20 18.95; H132 2.78 3.21 18.94"}, {"state": "the surface after", "formula": "Ga₄₈B₃N₄₈H₁₇F₉", "forms_relaxed_by_dft": 2, "bonded_neighbours_Å": {"Ga6": "N17 1.97, N20 2.00, N16 2.00"}, "bader_charges_e": {"Ga6": 1.12}, "moments_muB": {"cell": 1.0, "Ga6": 0.57}, "gap_eV": {"r²SCAN+rVV10": 1.25, "HSE06-D3(BJ)": 1.78}, "band_edges_from_the_vacuum_eV": {"r²SCAN+rVV10": {"highest_filled": -5.27, "lowest_empty": -4.01}, "HSE06-D3(BJ)": {"highest_filled": -5.46, "lowest_empty": -3.68}}, "dipole_e_Å": 0.66, "positions_Å": "Ga6 3.64 3.18 16.52; N16 4.61 1.60 15.76; N17 1.82 3.18 15.76; N20 4.61 4.75 15.76"}, {"state": "C₂H₅ in the gas", "formula": "C₂H₅", "bonded_neighbours_Å": {"C1": "H7 1.08, H6 1.08, C2 1.48"}, "bader_charges_e": {"C1": -0.07}, "moments_muB": {"molecule": 1.0, "C1": 0.74}, "homo_lumo_gap_eV": {"r²SCAN+rVV10": 3.42, "HSE06-D3(BJ)": 4.01}}]}, "run_times": ["relaxations with the learned potential PET-MAD and D3(BJ), 2 runs (125 to 132 atoms): 23 to 31 s each on 8 vCPUs (AMD EPYC, Intel Xeon).", "r²SCAN+rVV10 relaxation in our DFT code, with the learned potential PET-MAD choosing the steps, 4 runs (125 to 132 atoms): 100 to 966 s each on 16 vCPUs (AMD EPYC, Intel Xeon).", "r²SCAN+rVV10 single point in our DFT code, with a search for lower electronic states, 4 runs (125 to 132 atoms): 207 to 488 s each on 16 vCPUs (AMD EPYC, AMD EPYC 9755, Intel Xeon).", "rev-vdW-DF2 single point in our DFT code, with a search for lower electronic states, 2 runs (125 to 132 atoms): 178 to 291 s each on 16 vCPUs (AMD EPYC, AMD EPYC 9755).", "RPBE single point in our DFT code, with a search for lower electronic states, 2 runs (125 to 132 atoms): 148 to 308 s each on 16 vCPUs (AMD EPYC, Intel Xeon).", "HSE06-D3(BJ) single point in our DFT code, with a search for lower electronic states (132 atoms): 2,538 s on 16 vCPUs (Intel Xeon).", "a run of our DFT code that needed more memory (132 atoms): 1,589 s on 16 vCPUs (AMD EPYC).", "ωB97M-V single point in our DFT code, with a search for lower electronic states, 2 runs (125 to 132 atoms): 3,161 to 3,373 s each on 32 vCPUs (AMD EPYC 9755).", "HSE06-D3(BJ) single point in our DFT code, with a search for lower electronic states (125 atoms): 1,107 s on 32 vCPUs (Intel Xeon).", "r²SCAN+rVV10 relaxation of a molecule in our DFT code, with the learned potential PET-MAD choosing the steps (7 atoms): 103 s on 8 vCPUs (AMD EPYC).", "r²SCAN+rVV10 single point of a molecule in our DFT code, with a search for lower electronic states (7 atoms): 28 s on 8 vCPUs (AMD EPYC).", "rev-vdW-DF2 single point of a molecule in our DFT code, with a search for lower electronic states (7 atoms): 18 s on 8 vCPUs (AMD EPYC).", "RPBE single point of a molecule in our DFT code, with a search for lower electronic states (7 atoms): 11 s on 8 vCPUs (AMD EPYC).", "HSE06-D3(BJ) single point of a molecule in our DFT code, with a search for lower electronic states (7 atoms): 13 s on 8 vCPUs (AMD EPYC).", "ωB97M-V single point of a molecule in our DFT code, with a search for lower electronic states (7 atoms): 39 s on 8 vCPUs (AMD EPYC)."]}